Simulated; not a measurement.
{"formula": "Ba3Zr2S7", "space_group": "P4_2/mnm", "property": "orbital make-up of the electronic states", "method": {"name": "r²SCAN+rVV10, with Löwdin's projections of the states", "program": "our DFT code", "known_error": "In our tests on 61 crystals, our DFT code and VASP agreed within 0.05 eV on a centre and 1 point on a share nine times in ten, but another choice of orbitals often changes a share by 10 to 60% of itself, and typically moves a centre by 0.1 eV, or by 0.3 for an early metal's d and 0.7 for a metal's p."}, "notes": ["Our DFT code projects the states on free atoms' orbitals, made orthogonal by Löwdin's method, and our own script averages over energy, so counts and shares are approximate.", "A shell's centre is the mean energy of the middle 80% of its filled states, over all its element's atoms, and its marks are the means around their 10% and 90% points. Its count includes its share of the bonds, so a formally empty shell has one too.", "Energies are from the valence-band top, and states are counted down to −17 eV. A shell may have gaps between its marks, so its centre is a mean and needn't be a level. Weight in a distant band can pull a mark far out, and the centre too.", "The shares of the highest filled and the lowest empty state are means over any states that are degenerate with them. Those within 0.3 eV can differ, since a flatter band nearby can outweigh that state.", "The rest of the states lies in shells that aren't named, such as most elements' outer s, or in no orbital, as between the atoms. Most metals' empty p shells aren't projected on, so their neighbours' counts and shares take in part of that weight.", "The empty d shell of Ba is projected on for the shares, and not for the counts.", "The d shell of Ba is wide enough to take in part of the neighbours' states, so its weight in the filled states can be too high.", "These states are calculated without spin–orbit coupling, which would split Ba 5p."], "caution": "The crystal's structure or ground state is in some doubt; see the notes after the results.", "values": {"filled_shells": {"Ba 5p": {"electrons_per_atom": 6.0, "centre_eV": -12.16, "lower_mark_eV": -12.8, "upper_mark_eV": -11.1}, "Zr 4d": {"electrons_per_atom": 2.7, "centre_eV": null, "lower_mark_eV": null, "upper_mark_eV": -1.5}, "S 3p": {"electrons_per_atom": 5.0, "centre_eV": -1.86, "lower_mark_eV": -3.5, "upper_mark_eV": -0.4}}, "shares_within_0.3_eV_of_the_valence_band_top_percent": {"S 3p": 92, "Ba 5d": 5, "Zr 4d": 1, "the rest": 2}, "shares_within_0.3_eV_of_the_conduction_band_bottom_percent": {"Zr 4d": 82, "S 3p": 8, "Ba 5d": 6, "the rest": 5}, "shares_of_the_highest_filled_state_percent": {"S 3p": 93, "Ba 5d": 5, "the rest": 2}, "shares_of_the_lowest_empty_state_percent": {"Zr 4d": 90, "Ba 5d": 5, "the rest": 5}}, "structure": {"cell": {"a": 7.094, "c": 25.373}, "sites": [["Ba", "4f", 0.2455, 0.2455, 0], ["Ba", "8j", 0.2624, 0.2624, 0.1813], ["Zr", "8j", 0.2506, 0.2506, 0.4002], ["S", "4e", 0, 0, 0.1111], ["S", "4e", 0, 0, 0.4176], ["S", "4g", 0.2087, 0.7913, 0], ["S", "8h", 0, 0.5, 0.0956], ["S", "8j", 0.2174, 0.2174, 0.3019]], "relaxed_in": "r²SCAN+rVV10", "starting_structure": "a measured one from the Crystallography Open Database"}, "ground_state": {"method": "r²SCAN+rVV10", "program": "our DFT code", "energy_above_hull_meV_per_atom": 0, "magnetic_order": "none"}, "notes_on_the_results": {"notes": ["Part of Zr 4d lies far down, among the s bands, which pull its lower mark down to −10.4 eV, and can pull its centre too, which comes out at −3.42 eV, so neither is given as a value.", "The highest energy at which Ba 5p holds most of the states is −11.93 eV, with no empty range between that and the next filled states.", "The remaining notes are on the crystal's structure and ground state.", "At its size, the gap in r²SCAN+rVV10 is typically 20 to 40% too narrow, by our tests, and can be under half the real one."]}, "run_times": {"this_property": ["Our DFT code, r²SCAN+rVV10 single point with density of states, 2 runs (48 atoms, 48 k-points, 192-point k-mesh for the density of states): 3.5 to 5.5 min each on 16 vCPUs.", "Of these, the runs added for the analysis of the shells (methods run: r²SCAN+rVV10) used 55 vCPU-minutes.", "Of these, the runs added for the analysis of the band edges (methods run: r²SCAN+rVV10) used 88 vCPU-minutes.", "A calculation may also rest on runs that weren't added for it."]}}